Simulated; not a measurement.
{"formula": "Eu2Rh3Ga9", "space_group": "Cmcm", "property": "orbital make-up of the electronic states", "method": {"name": "r²SCAN, with Löwdin's projections of the states", "program": "our DFT code", "known_error": "In our tests on 61 crystals, our DFT code and VASP agreed within 0.05 eV on a centre and 1 point on a share nine times in ten, but another choice of orbitals often changes a share by 10 to 60% of itself, and typically moves a centre by 0.1 eV, or by 0.3 for an early metal's d and 0.7 for a metal's p."}, "notes": ["Our DFT code projects the states on free atoms' orbitals, made orthogonal by Löwdin's method, and our own script averages over energy, so counts and shares are approximate.", "A shell's centre is the mean energy of the middle 80% of its filled states, over all its element's atoms, and its marks are the means around their 10% and 90% points. Its count includes its share of the bonds, so a formally empty shell has one too.", "Energies are from the Fermi level, and states are counted down to −12 eV, or −17 for Eu 5d, Ga 4s and Ga 4p. A shell may have gaps between its marks, so its centre is a mean and needn't be a level. Weight in a distant band can pull a mark far out, and the centre too.", "Densities of states are of both spins, and are converged to about 5%, except beside narrow peaks and in dips. Those at the Fermi level are averaged over about 0.1 eV, so beside a steep edge they take in its tail.", "The rest of the states lies in shells that aren't named, such as most elements' outer s, or in no orbital, as between the atoms. Most metals' empty p shells aren't projected on, so their neighbours' counts and shares take in part of that weight.", "The d shell of Eu is wide enough to take in part of the neighbours' states, so its weight in the filled states and at the Fermi level can be too high.", "These states are calculated without spin–orbit coupling, which would split Eu 4f.", "The remaining notes are on the crystal's structure and ground state.", "r²SCAN puts Eu's filled 4f levels too high, which narrows the gap of a compound of divalent Eu or closes it, and its volume can be 5% too small. It also binds trivalent Eu too weakly, by about 0.6 eV for each Eu atom beyond its usual error, in our test against measurement.", "r²SCAN can choose the wrong magnetic order in a metal."], "values": {"filled_shells": {"Eu 5d": {"electrons_per_atom": 2.1, "centre_eV": -3.1, "lower_mark_eV": -7.7, "upper_mark_eV": -0.5}, "Eu 4f": {"electrons_per_atom": 6.7, "centre_eV": -0.35, "lower_mark_eV": -0.6, "upper_mark_eV": -0.2}, "Rh 4d": {"electrons_per_atom": 8.3, "centre_eV": -2.67, "lower_mark_eV": -4.7, "upper_mark_eV": -1.2}, "Ga 4s": {"electrons_per_atom": 1.0, "centre_eV": -6.49, "lower_mark_eV": -9.7, "upper_mark_eV": -2.4}, "Ga 4p": {"electrons_per_atom": 1.9, "centre_eV": -3.48, "lower_mark_eV": -8.2, "upper_mark_eV": -0.7}}, "states_at_the_fermi_level_per_eV_per_atom": 0.53, "mean_states_per_eV_per_atom_in_ranges_from_the_fermi_level": {"−1.5 to 0 eV": 1.11, "−0.3 to 0 eV": 1.54, "0 to 0.3 eV": 0.44, "0 to 1.5 eV": 0.25}, "shares_at_the_fermi_level_percent": {"Ga 4p": 32, "Eu 4f": 30, "Rh 4d": 17, "Eu 5d": 15, "Ga 4s": 4, "the rest": 3}, "states_at_the_fermi_level_per_eV_per_atom_of_its_element": {"Eu 5d": 0.55, "Eu 4f": 1.12, "Rh 4d": 0.42, "Ga 4s": 0.033, "Ga 4p": 0.26}}, "structure": {"cell": {"a": 12.978, "b": 7.564, "c": 9.735}, "sites": [["Eu", "8g", 0.1648, 0.1665, 0.25], ["Rh", "4a", 0, 0, 0], ["Rh", "8e", 0.3292, 0, 0], ["Ga", "4c", 0, 0.8705, 0.25], ["Ga", "8f", 0, 0.3371, 0.0604], ["Ga", "8g", 0.1037, 0.5604, 0.25], ["Ga", "16h", 0.1645, 0.1701, 0.5728]], "relaxed_in": "r²SCAN", "starting_structure": "a calculated one from the Materials Project"}, "ground_state": {"method": "r²SCAN", "program": "our DFT code", "energy_above_hull_meV_per_atom": 0, "magnetic_order": "antiferromagnetic"}, "notes_on_the_results": {"notes": ["Within 1.5 eV of the Fermi level the density of states, per eV and atom and averaged over about 0.1 eV, is highest (3.23) at −0.30 eV. It stays above half of that from −0.53 to −0.18 eV. Within 1.5 eV of the Fermi level it is lowest (0.074) at +1.05 eV."]}, "run_times": {"this_property": ["Our DFT code, r²SCAN single point with density of states (28 atoms, 144 k-points, 700-point k-mesh for the density of states, spin-polarised): 18 min on 16 vCPUs (AMD EPYC)."]}}